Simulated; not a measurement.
{"formula": "TiSi2O6", "space_group": "C2/c", "property": "point defect", "of": {"defect": "Mn on Ti's site"}, "method": {"name": "r²SCAN supercell at one k-point, searched from several starting structures in PBEsol, corrected for its size, and set against HSE06's band edges", "program": "VASP 6.6.1, with our DFT code for the band edges and the permittivity, and pydefect 0.10.1 for the correction", "known_error": "Twenty-nine levels of Ti to Cu, nearly all in tetrahedral semiconductors, were 0.2 eV from measured ones on average, but both in gaps of over 3.5 eV were 0.8 too high; formation energies were 0.5 eV off for Schottky and Frenkel pairs, nearly all in halides, and a like calculation of neutral oxygen vacancies was 0.8 eV off."}, "notes": ["Charges from +3 to −3 were calculated, in a supercell of 72 atoms whose images lie 9.6 Å apart. There, at one mean-value k-point, away from Γ, VASP relaxed 42 defect structures with PBEsol, and then, with r²SCAN, the best at each charge that the defect held. A relaxation stops, often at its first step in the second functional, once it is predicted to gain under 4 meV more in the first or 8 meV in the second, and that gain is counted. One that runs out of steps may have up to 50 meV left. The size correction (after Kumagai and Oba) uses a static permittivity of 7.9 to 10.0 by axis.", "The remaining notes are on the crystal's structure and ground state.", "In a wide-gap oxide of Ti, V, Nb, Ta, Mo or W, the gap in r²SCAN is typically 0 to 15% below the measured edge of absorption, by our tests."], "caution": "Some of these results are doubtful; see the notes after them.", "structure": {"cell": {"a": 9.615, "b": 8.729, "c": 5.312, "beta": 109.93}, "sites": [["Ti", "4e", 0, 0.1083, 0.25], ["Si", "8f", 0.2017, 0.4164, 0.2499], ["O", "8f", 0.1166, 0.0697, 0.6332], ["O", "8f", 0.1397, 0.2422, 0.2226], ["O", "8f", 0.1419, 0.4931, 0.9574]], "relaxed_in": "r²SCAN", "starting_structure": "a calculated one from the Materials Project"}, "values": {"host_band_gap_eV": 5.21, "stable_charges": [0, -1, -2], "further_charges_may_be_stable": true, "transition_levels": [{"charges": "0/-1", "above_valence_band_eV": 3.29, "below_conduction_band_eV": 1.92}, {"charges": "-1/-2", "above_valence_band_eV": 4.59, "below_conduction_band_eV": 0.63}], "formation_energy_with_fermi_level_at_valence_band_top_eV": {"0": 0.77, "-1": 4.07, "-2": 8.65}, "formation_energy_with_fermi_level_in_mid_gap_eV": 0.77, "growth_for_these_energies": {"favours_the_defect": "most", "chemical_potentials_from_elements_at_0_K_eV": {"Mn": -2.74, "Ti": -6.69}, "in_equilibrium_with": ["the phases into which the crystal would decompose, in its place", "solid TiO₂ from the Materials Project", "solid MnO₂ from the Materials Project"]}, "unpaired_electrons": {"0": 3, "-1": 4, "-2": 5}, "capture_of_a_carrier": {"charge_before": -1, "captures": "hole", "zero_phonon_line_eV": 3.29, "relaxation_energy_eV": null, "mean_phonon_energy_meV": null, "huang_rhys_factor": null, "classical_barrier_to_nonradiative_capture_eV": null, "emission_peak_if_radiative_eV": null, "emission_width_at_300_K_eV": null}}, "ground_state": {"method": "r²SCAN", "program": "our DFT code", "energy_above_hull_meV_per_atom": 24, "magnetic_order": "none"}, "notes_on_the_results": {"notes": ["Aligned by the mean electrostatic potential, HSE06's valence-band top lies 0.80 eV below r²SCAN's, and its conduction-band bottom 0.57 eV above r²SCAN's, whose gap is 3.85 eV with the supercell's settings. Unless it is said below, a deep level stays put while those edges move, so its depth changes by that edge's shift.", "At a charge of +1, with two unpaired electrons and 81% of the atoms' spin on one Mn, it has 6 O at 1.80 to 2.02 Å, where Ti had 6 O at 1.82 to 2.13 Å. At a charge of 0, with three unpaired electrons and 92% of the atoms' spin on one Mn, it has 6 O at 1.81 to 2.02 Å, where Ti had 6 O at 1.82 to 2.13 Å. At a charge of −1, with four unpaired electrons and 94% of the atoms' spin on one Mn, it has 6 O at 1.85 to 2.15 Å, where Ti had 6 O at 1.82 to 2.13 Å. At a charge of −2, with five unpaired electrons and 93% of the atoms' spin on one Mn, it has 6 O at 1.98 to 2.24 Å, where Ti had 6 O at 1.82 to 2.13 Å.", "These energies put the crystal 24 meV per atom above its competing phases of other formulas, which is within the functional's error, so it is taken as level with them, which narrows the chemical potentials' range or fixes them.", "At a charge of −1 the defect can capture a hole from the valence-band top, which frees 3.29 eV. The energy that the atoms then give to phonons is too sensitive to the small forces that were left on the initial structure, so it isn't given, and nor is what follows from it. Any error in HSE06's gap passes into these energies. Transitions within Mn's own d or f shells weren't calculated. The hole is taken from its band's edge, though by this method it first traps itself in this crystal, by 0.72 eV, which would lower the zero-phonon line by as much.", "At a charge of −3 at least one starting structure didn't settle, or rearranged the whole cell, and is left out. Where Mn has a partly filled d or f shell, its levels are less sure, since r²SCAN misplaces such a shell. At a charge of +3 a state with four unpaired electrons lay lowest in PBEsol, but had some of its charge in a band. So the one that was kept, with no unpaired electrons, may be an excited state, and that charge more stable than it seems.", "At a charge of +1, but for the move of the valence-band top to HSE06's, holes are bound hardly more deeply than in the perfect crystal, if at all, and may lie on the host. So that charge isn't counted. Whether a charge more positive than 0 is stable isn't known, since that turns on an energy that this method can't give.", "These numbers aren't settled, and are only for information. With the Fermi level at the valence-band top, the formation energy came out at 0.93 eV at a charge of +3, 0.62 eV at +2 and 0.08 eV at +1. Counted from the valence-band top, the runs put the level (+1/0) at 0.69 eV.", "With the Fermi level at the valence-band top, the formation energy is 16.81 eV at a charge of −3. By these runs that charge is never stable, and in a larger cell the defect may not keep it.", "O₂ is taken as no richer than at 1000 K and 1 bar, and all else is at 0 K. Elemental Mn is taken as antiferromagnetic, body-centred cubic δ-Mn. That came out below α-Mn, the real form at room temperature, in the collinear magnetic orders that we calculated. With the Fermi level less than 1.15 eV below the conduction-band bottom its energy is below zero, so it would form until it had pushed the Fermi level back.", "By this method, the last electron at a charge of −2 is bound hardly more deeply, if at all, than one that traps itself in the perfect crystal, which gains 0.75 eV with its self-interaction avoided. So it may belong or pass to the host, and that charge may not be stable. Only the nearest neighbours are listed, so longer bonds may be left out. In such a compound of Ti, HSE06's gap may be too wide as well as too narrow, and the levels' depths err with it. The edges' error also passes into the formation energies of charged states, and of those with a shallow or localised carrier."]}, "run_times": {"this_property": ["Our DFT code, r²SCAN single point (18 atoms, 48 k-points): 3 s on 16 vCPUs (AMD EPYC).", "Our DFT code, HSE06 single point with band energies (18 atoms, 30 k-points, bands at 3 k-points): 72 s on 16 vCPUs (Intel Xeon).", "Our DFT code, r²SCAN single point with band energies (18 atoms, 96 k-points, bands at 4 k-points): 2 s on one H100 GPU.", "Our DFT code, r²SCAN DFPT Γ-point phonons, permittivity and Born charges with their ground state (18 atoms, 48 k-points, further k-points of its own for the field's response): 4 s on one H100 GPU.", "pydefect, finite-size charge corrections, 44 runs: 2 to 4 s each on 4 vCPUs, summing to 1.9 min.", "Its runs, timed or not, include those on the perfect crystal, and any on an element, but not those behind its hull of competing phases."]}}